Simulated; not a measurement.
{"formula": "BaSn5", "space_group": "Immm", "property": "plasma frequency and Fermi velocity", "method": {"name": "r²SCAN", "program": "The DFT code and BoltzTraP2 26.3.1", "known_error": "In our tests on 28 metals, its plasma frequencies missed the measured ones by 13% in the median and were mostly too high, most of all in the magnets Fe and FeSn, at 1.7 and 2.6 times the measured."}, "notes": ["BoltzTraP2 interpolated the bands from 1269 irreducible k-points. The sums over the Fermi surface are at 300 K, without spin–orbit coupling. The plasma frequency is Drude's, unscreened. All electrons are taken to have one mean free path λ, which isn't calculated. Correlations that make electrons heavier are left out.", "The remaining notes are on the crystal's structure and ground state.", "r²SCAN puts grey tin, the reference for Sn, about 0.1 eV per atom too far below white tin, the metal (against the real difference in Mehl et al., arXiv:2010.07168). So a metal's formation energy can be about 0.1 eV too high for each Sn atom, as our fit to measured intermetallics also finds, with a wide scatter. That changes its energy above the hull only where elemental Sn is a competing phase."], "caution": "The crystal's structure or ground state is in some doubt; see the notes after the results.", "values": {"plasma_frequency_eV": 5.6, "rms_fermi_velocity_1e5_m_per_s": 9.31, "resistivity_times_mean_free_path_1e-16_ohm_m2": 16.2, "lowest_plasma_frequency_eV": 3.51, "highest_plasma_frequency_eV": 6.45, "resistivity_times_mean_free_path_along_best_axis_1e-16_ohm_m2": 12.6, "resistivity_times_mean_free_path_along_worst_axis_1e-16_ohm_m2": 32.9}, "structure": {"cell": {"a": 4.538, "b": 7.425, "c": 11.032}, "sites": [["Ba", "2a", 0, 0, 0], ["Sn", "2d", 0.5, 0, 0.5], ["Sn", "8l", 0, 0.1971, 0.3335]], "relaxed_in": "r²SCAN", "starting_structure": "a calculated one from the Alexandria database"}, "ground_state": {"method": "r²SCAN", "program": "dft", "energy_above_hull_meV_per_atom": 61, "magnetic_order": "none"}, "notes_on_the_results": {"notes": ["The plasma frequency is 6.45 eV along c, 6.33 along a and 3.51 along b, with a root mean square of 5.60. On their own k-mesh, these sums have 0.43 states per eV and atom at the Fermi level.", "The resistivity times λ is 12.6 × 10⁻¹⁶ Ω m² along c, 13.3 along a and 32.9 along b, with a harmonic mean of 16.2.", "The remaining notes are on the crystal's structure and ground state.", "Another structure of this formula, one built by analogy with a form of BaGe₅, in space group Imma, lies 13 meV per atom below the crystal."]}, "run_times": {"this_property": ["r²SCAN single point with band energies (6 atoms, 288 k-points, bands at 98 k-points): 18 s on 4 vCPUs (Intel Xeon).", "r²SCAN single point with band energies, 6 runs (6 atoms, 288 k-points): from 10 s (bands at 188 k-points) to 18 s (bands at 1,269 k-points) on 16 vCPUs (AMD EPYC), summing to 80 s.", "BoltzTraP2, band interpolation and Boltzmann transport, 4 runs (6 atoms): from 12 s (5 bands, 98 irreducible k-points) to 16 s (6 bands, 1,269 irreducible k-points) on 4 vCPUs (AMD EPYC), summing to 55 s.", "Together these used 26 vCPU-minutes."]}}